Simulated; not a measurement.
{"formula": "MnRh5Zn2", "space_group": "I4/mmm", "property": "Bader charges", "method": {"name": "r²SCAN, with Bader's analysis of the density", "program": "our DFT code", "known_error": "In our tests on over 100 crystals, our DFT code's and VASP's mean charges of an element differed by 0.01 e in the median, and by about 0.3 e at most, in perchlorates, where our DFT code's match a calculation with all the electrons."}, "notes": ["Sites are numbered by element in the order of the structure's list, and are given only where an element's atoms differ by 0.05 e or more.", "A Bader charge is not an oxidation state: in a salt it's usually smaller, and in an alloy it also counts how the atoms share the space.", "Our own script averages the atoms' charges, and gives any maximum of the density on a bond between two like atoms of a non-metal or metalloid to those atoms.", "Electrons between the atoms, as in an electride, count as an atom's unless the density has a maximum there.", "The remaining notes are on the crystal's structure and ground state.", "r²SCAN can give a metal moments that are too large, or that the real one lacks, and can choose the wrong order."], "structure": {"cell": {"a": 3.907, "c": 14.22}, "sites": [["Mn", "2a", 0, 0, 0], ["Rh", "2b", 0, 0, 0.5], ["Rh", "8g", 0, 0.5, 0.1267], ["Zn", "4e", 0, 0, 0.2492]], "relaxed_in": "r²SCAN", "starting_structure": "a calculated one from the Alexandria database"}, "values": {"mean_charges_e": {"Mn": 0.92, "Rh": -0.35, "Zn": 0.41}, "charges_of_unlike_sites_e": {"Rh1": -0.19, "Rh2": -0.39}, "mean_basin_volumes_Å3": {"Mn": 9.8, "Rh": 15.4, "Zn": 10.8}}, "ground_state": {"method": "r²SCAN", "program": "our DFT code", "energy_above_hull_meV_per_atom": 57, "magnetic_order": "antiferromagnetic"}, "run_times": {"this_property": ["Our DFT code, r²SCAN single point with Bader charges (16 atoms, 480 k-points, spin-polarised): 72 s on 16 vCPUs (AMD EPYC)."]}}